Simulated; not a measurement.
{"formula": "Li3Mn3Ti2O10", "space_group": "P-1", "property": "magnetic ground state among collinear orders", "method": {"name": "r²SCAN+U (U = 1.7 eV on Mn and 1.4 eV on Ti)", "program": "dft", "known_error": "On oxides and halides with a U in our tests, it told rightly whether a magnet has a net moment or is an antiferromagnet in 158 of 184, missed measured ordered moments by 0.3 μB on average, and gave an order to 10 of 11 that really have none. Its competing phases and elements may have used any of our builds. Put on one zero, their energies agreed within 0.13 meV per atom in nine of ten, but about one magnetic run in fifty ended in another state."}, "notes": ["The moments are spins alone, and a site's is that within a sphere whose radius is about 0.4 of its atom's shortest bond.", "A label such as Mn1 counts that element's sites, in the structure's order.", "In our tests on oxides, the gap in r²SCAN with a U missed measured ones by 0.5 eV on average, and was about as often too wide as too narrow."], "caution": "Some of these results are doubtful; see the notes after them.", "structure": {"cell": {"a": 4.992, "b": 5.184, "c": 7.685, "alpha": 75.86, "beta": 75.17, "gamma": 81.08}, "sites": [["Li", "1a", 0, 0, 0], ["Li", "2i", 0.4924, 0.7385, 0.097], ["Mn", "1h", 0.5, 0.5, 0.5], ["Mn", "2i", 0.0034, 0.1838, 0.6084], ["Ti", "2i", 0.0297, 0.3815, 0.1839], ["O", "2i", 0.1949, 0.8434, 0.5723], ["O", "2i", 0.2117, 0.6224, 0.9748], ["O", "2i", 0.228, 0.069, 0.1463], ["O", "2i", 0.2385, 0.4998, 0.347], ["O", "2i", 0.2537, 0.3115, 0.7143]], "relaxed_in": "r²SCAN+U (U = 1.7 eV on Mn and 1.4 eV on Ti)", "starting_structure": "a calculated one from the Materials Project"}, "values": {"magnetic_order": "antiferromagnetic", "kind_of_order_is_decided_in_this_method": true, "net_moment_μB_per_formula_unit": 0.0, "site_moments_μB": {"Mn1": [3.36, -3.36], "Mn2": [3.33, -3.33], "O3": [0.05, -0.05], "O4": [0.05, -0.05]}, "list_of_orders": [{"order": "the ground state's order (spins opposed in all of the Mn2–Mn2 pairs at 2.85 Å, all of the Mn1–Mn2 pairs at 2.98 Å, none at 3.01 Å, none at 4.14 Å and none of the Mn2–Mn2 pairs at 5.83 Å)", "energy_meV_per_magnetic_atom": -11.8}, {"order": "spins opposed in all of the Mn2–Mn2 pairs at 2.85 Å, all of the Mn1–Mn2 pairs at 2.98 Å, none at 3.01 Å, none at 4.14 Å and all of the Mn2–Mn2 pairs at 5.83 Å", "energy_meV_per_magnetic_atom": -11.5}, {"order": "spins opposed in all of the Mn2–Mn2 pairs at 2.85 Å, half of the Mn1–Mn2 pairs at 2.98 Å, half at 3.01 Å, half at 4.14 Å and all of the Mn2–Mn2 pairs at 5.83 Å", "energy_meV_per_magnetic_atom": -0.5}, {"order": "parallel spins", "energy_meV_per_magnetic_atom": 0}, {"order": "spins opposed in all of the Mn2–Mn2 pairs at 2.85 Å, none of the Mn1–Mn2 pairs at 2.98 Å, none at 3.01 Å, all at 4.14 Å and none of the Mn2–Mn2 pairs at 5.83 Å", "energy_meV_per_magnetic_atom": 3.5}]}, "ground_state": {"method": "r²SCAN+U", "program": "dft", "energy_above_hull_meV_per_atom": 55}, "notes_on_the_results": {"notes": ["By their coarse meshes of k-points, the list's energies can be several meV off.", "Spins are opposed in all of the Mn2–Mn2 pairs at 2.83 Å and in all of the Mn1–Mn2 pairs at 2.97 Å. The spins form (101) layers 1.0 to 1.7 Å apart, three up and three down. The pairs that O bridges at over 140° are Mn–O–Mn at 4.13 Å (167°), all parallel.", "This is the lowest state found from 17 collinear starts. The list's distances and energies, per Mn, are from rougher runs with fewer k-points, on the structure relaxed from parallel spins. With the two compared states relaxed and with the full k-points, this state lies 13.1 meV per Mn below parallel spins. The list leaves out further states, from +0.3 up.", "The electrons with a U may settle in several states, and this is the lowest that a search found in this cell."]}}